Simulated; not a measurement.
{"series": "Permittivity and gap: perovskite SrTiO₃ with 1 Y for Ti in 8 formula units, made neutral, in the lowest arrangement found, stress-free", "what_changes": "what makes it neutral", "about": "These values are gathered from the members' own records, and the series may have further members that aren't given here. A pair of members is compared in the methods that have both. The methods disagree on it if two put it in opposite orders, each by more than any stated margin, and it's otherwise too close to tell if one is within that margin. Signs are counted likewise. A percentage is null where the mean size is within the margin. Agreement between methods doesn't show that they're right.", "quantities": [{"quantity": "1000 over the mean static permittivity", "methods_and_checks": ["DFT in VASP at 0 K, in small ordered cells, from structures that the learned potential PET-MAD proposed. Each functional has its own relaxations. A ferroelectric cell's permittivity is that of one frozen domain. So a dopant or strain that makes it more polar can lower it here, and yet raise it at room temperature, by bringing the Curie point nearer. No such permittivity has a check against measurements. Of the checks against measurements that bear on such cells, r²SCAN+rVV10 passed 2 and missed 3, as the members' records say. It missed the check of changes with doping and alloying. A doped cell is one arrangement in one shape of cell, either of which can decide the sign of a change. Undoped SrTiO₃ is slightly ferroelectric here in r²SCAN+rVV10 and PBEsol, but not in the LDA, so a change that undoes this can raise its permittivity. The real crystal isn't polar even when cold, because of its ions' quantum motion, which is left out here."], "members": [{"member": "1 F for O", "note": "By formal charges, its ions' shifts give a polarisation in µC/cm² of 19.2 in r²SCAN+rVV10, 21.5 in PBEsol and 18.3 in the LDA. Its own record lists a doubt.", "r²SCAN+rVV10": 16.4, "PBEsol": 17.6, "LDA": 15.9}, {"member": "1 Nb for Ti", "note": "As the cell repeats, its added Nb and Y atoms form endless rows of sites under 4 Å apart. By formal charges, its ions' shifts give a polarisation in µC/cm² of 22.4 in r²SCAN+rVV10, 24.9 in PBEsol and 21.5 in the LDA. Its own record lists a doubt.", "r²SCAN+rVV10": 17.2, "PBEsol": 18.8, "LDA": 15.7}, {"member": "1 Ta for Ti", "note": "As the cell repeats, its added Ta and Y atoms form endless rows of sites under 4 Å apart. By formal charges, its ions' shifts give a polarisation in µC/cm² of 21.3 in r²SCAN+rVV10, 23.9 in PBEsol and 20.7 in the LDA. Its own record lists a doubt.", "r²SCAN+rVV10": 14.7, "PBEsol": 17.0, "LDA": 14.6}, {"member": "1 interstitial H", "note": "By formal charges, its ions' shifts give a polarisation in µC/cm² of 21.1 in r²SCAN+rVV10, 23.3 in PBEsol and 19.9 in the LDA. Its own record lists a doubt.", "r²SCAN+rVV10": 15.6, "PBEsol": 16.5, "LDA": 15.8}], "agreement": {"margin": 0.4, "all methods": {"on_each_member's_sign": {"agree": 4, "disagree": 0}, "on_each_pair's_order": {"agree": 2, "disagree": 1, "too_close_to_tell": 3}}, "PBEsol against r²SCAN+rVV10": {"on_each_member's_sign": {"agree": 4, "disagree": 0}, "on_each_pair's_order": {"agree": 5, "disagree": 1}, "mean_difference": 1.5, "mean_absolute_difference_as_percent_of_the_mean_size": 9.4, "mean_absolute_difference_in_changes_between_members_as_percent_of_their_mean_size": 55.4}, "LDA against r²SCAN+rVV10": {"on_each_member's_sign": {"agree": 4, "disagree": 0}, "on_each_pair's_order": {"agree": 3, "disagree": 0, "too_close_to_tell": 3}, "mean_difference": -0.475, "mean_absolute_difference_as_percent_of_the_mean_size": 3.6, "mean_absolute_difference_in_changes_between_members_as_percent_of_their_mean_size": 66.3}}}, {"quantity": "the permittivity between fields of ±1 MV/cm along the most polarisable axis", "methods_and_checks": ["DFT in VASP at 0 K, in small ordered cells, from structures that the learned potential PET-MAD proposed. Each functional has its own relaxations. Of the checks against measurements that bear on such cells, r²SCAN+rVV10 passed none and missed 1, as the members' records say. A doped cell is one arrangement in one shape of cell, either of which can decide the sign of a change."], "members": [{"member": "1 F for O", "note": "The field switches it in r²SCAN+rVV10. Its own record lists a doubt.", "r²SCAN+rVV10": 199.0, "PBEsol": 199.0, "LDA": 170.0}, {"member": "1 Nb for Ti", "note": "As the cell repeats, its added Nb and Y atoms form endless rows of sites under 4 Å apart. Its own record lists a doubt.", "r²SCAN+rVV10": 150.0, "PBEsol": 95.1, "LDA": 130.0}, {"member": "1 Ta for Ti", "note": "As the cell repeats, its added Ta and Y atoms form endless rows of sites under 4 Å apart. The field switches it in every functional. Its own record lists a doubt.", "r²SCAN+rVV10": 218.0, "PBEsol": 235.0, "LDA": 222.0}, {"member": "1 interstitial H", "note": "Its own record lists a doubt.", "r²SCAN+rVV10": 127.0, "PBEsol": 150.0, "LDA": 106.0}], "agreement": {"margin": 6.5, "all methods": {"on_each_member's_sign": {"agree": 4, "disagree": 0}, "on_each_pair's_order": {"agree": 5, "disagree": 1}}, "PBEsol against r²SCAN+rVV10": {"on_each_member's_sign": {"agree": 4, "disagree": 0}, "on_each_pair's_order": {"agree": 5, "disagree": 1}, "mean_difference": -3.73, "mean_absolute_difference_as_percent_of_the_mean_size": 13.7, "mean_absolute_difference_in_changes_between_members_as_percent_of_their_mean_size": 77.9}, "LDA against r²SCAN+rVV10": {"on_each_member's_sign": {"agree": 4, "disagree": 0}, "on_each_pair's_order": {"agree": 6, "disagree": 0}, "mean_difference": -16.5, "mean_absolute_difference_as_percent_of_the_mean_size": 10.7, "mean_absolute_difference_in_changes_between_members_as_percent_of_their_mean_size": 31.1}}}, {"quantity": "the gap, in eV", "methods_and_checks": ["DFT in VASP at 0 K, in small ordered cells, from structures that the learned potential PET-MAD proposed. Each functional has its own relaxations, but for the hybrids and any G₀W₀, which are on the r²SCAN+rVV10 structures. Of the checks against measurements that bear on such cells, HSE06 passed 1 and missed none, as the members' records say. A doped cell is one arrangement in one shape of cell, either of which can decide the sign of a change."], "members": [{"member": "1 F for O", "note": "Its own record lists a doubt.", "r²SCAN+rVV10": 2.64, "PBEsol": 2.31, "LDA": 2.2, "HSE06": 3.79, "dielectric-dependent hybrid": 3.95}, {"member": "1 Nb for Ti", "note": "As the cell repeats, its added Nb and Y atoms form endless rows of sites under 4 Å apart. Its own record lists a doubt.", "r²SCAN+rVV10": 2.55, "PBEsol": 2.22, "LDA": 2.09, "HSE06": 3.66, "dielectric-dependent hybrid": 3.82}, {"member": "1 Ta for Ti", "note": "As the cell repeats, its added Ta and Y atoms form endless rows of sites under 4 Å apart. Its own record lists a doubt.", "r²SCAN+rVV10": 2.51, "PBEsol": 2.19, "LDA": 2.1, "HSE06": 3.64, "dielectric-dependent hybrid": 3.8}, {"member": "1 interstitial H", "note": "Its own record lists a doubt.", "r²SCAN+rVV10": 2.53, "PBEsol": 2.19, "LDA": 2.11, "HSE06": 3.68, "dielectric-dependent hybrid": 3.84}], "agreement": {"margin": 0.02, "all methods": {"on_each_member's_sign": {"agree": 4, "disagree": 0}, "on_each_pair's_order": {"agree": 3, "disagree": 0, "too_close_to_tell": 3}}, "PBEsol against r²SCAN+rVV10": {"on_each_member's_sign": {"agree": 4, "disagree": 0}, "on_each_pair's_order": {"agree": 4, "disagree": 0, "too_close_to_tell": 2}, "mean_difference": -0.33, "mean_absolute_difference_as_percent_of_the_mean_size": 12.9, "mean_absolute_difference_in_changes_between_members_as_percent_of_their_mean_size": 14.6}, "LDA against r²SCAN+rVV10": {"on_each_member's_sign": {"agree": 4, "disagree": 0}, "on_each_pair's_order": {"agree": 3, "disagree": 0, "too_close_to_tell": 3}, "mean_difference": -0.432, "mean_absolute_difference_as_percent_of_the_mean_size": 16.9, "mean_absolute_difference_in_changes_between_members_as_percent_of_their_mean_size": 41.5}, "HSE06 against r²SCAN+rVV10": {"on_each_member's_sign": {"agree": 4, "disagree": 0}, "on_each_pair's_order": {"agree": 3, "disagree": 0, "too_close_to_tell": 3}, "mean_difference": 1.14, "mean_absolute_difference_as_percent_of_the_mean_size": 44.4, "mean_absolute_difference_in_changes_between_members_as_percent_of_their_mean_size": 34.1}, "dielectric-dependent hybrid against r²SCAN+rVV10": {"on_each_member's_sign": {"agree": 4, "disagree": 0}, "on_each_pair's_order": {"agree": 3, "disagree": 0, "too_close_to_tell": 3}, "mean_difference": 1.29, "mean_absolute_difference_as_percent_of_the_mean_size": 50.6, "mean_absolute_difference_in_changes_between_members_as_percent_of_their_mean_size": 34.1}}}]}